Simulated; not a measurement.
{"formula": "Ba2GeSe4", "space_group": "P2_1/m", "property": "Seebeck coefficient against doping and temperature", "of": {"carriers": "holes"}, "method": {"name": "Boltzmann equation at a constant relaxation time, on HSE06's bands with spin–orbit coupling, as our own script fitted them to its levels and r²SCAN's", "program": "The DFT code and BoltzTraP2 26.3.1", "known_error": "In our only tests with gaps over 1 eV in r²SCAN, on three oxides and TiCoSb, whose gaps reach 2.2 eV, it fell short of all 14 measured coefficients, typically by a third. Our checks add no k-points between the lines that a note describes, so a value can occasionally be off by several times what they show, above all where many bands cross near an edge, as in a supercell."}, "notes": ["Each mass is that of one parabolic band with as many holes and the same conductivity or Seebeck coefficient.", "While one sign of carrier conducts, the coefficient depends on how the relaxation time changes with energy, and not on its length. The second set of values has scattering in proportion to the density of states, which in doped crystals missed measurements by more, nearly always falling short, and sometimes had the wrong sign.", "The highest power factor is sought among the dopings of 10¹⁷ to 10²¹ per cm³ that give the coefficient the carriers' own sign, and leave the Fermi level within 0.5 eV of the gap.", "Doping only moves the Fermi level in the static crystal's bands, which is crude at 10²¹ per cm³. Phonon drag and polarons are left out, and whether the crystal can be so doped or so heated isn't calculated.", "The remaining notes are on the crystal's structure and ground state.", "The gap in r²SCAN+rVV10 is typically 20 to 30% too narrow, by our tests."], "caution": "Some of these results are doubtful; see the notes after them.", "structure": {"cell": {"a": 7.001, "b": 7.081, "c": 9.173, "beta": 109.15}, "sites": [["Ba", "2e", 0.2135, 0.25, 0.0463], ["Ba", "2e", 0.2852, 0.25, 0.577], ["Ge", "2e", 0.7934, 0.25, 0.2111], ["Se", "2e", 0.5866, 0.25, 0.3681], ["Se", "2e", 0.6311, 0.25, 0.9409], ["Se", "4f", 0.0114, 0.5097, 0.2735]], "relaxed_in": "r²SCAN+rVV10", "starting_structure": "a measured one from the Crystallography Open Database"}, "values": {"net_doping_per_cm3": [1e+18, 1e+19, 1e+20, 1e+21], "seebeck_coefficient_microvolt_per_K": {"300 K": [493, 298, 131, 28], "600 K": [592, 395, 206, 61], "900 K": [646, 448, 255, 91]}, "seebeck_coefficient_with_scattering_by_density_of_states_microvolt_per_K": {"300 K": [426, 234, 77, 4], "600 K": [527, 330, 148, 17], "900 K": [584, 386, 195, 35]}, "seebeck_coefficient_by_axis_microvolt_per_K": {"best conducting": {"300 K": [495, 301, 133, 29], "600 K": [595, 398, 210, 61], "900 K": [649, 451, 257, 89]}, "second": {"300 K": [478, 284, 119, -5], "600 K": [572, 374, 185, 38], "900 K": [625, 427, 234, 95]}, "third": {"300 K": [482, 286, 105, 59], "600 K": [560, 363, 172, 97], "900 K": [629, 432, 244, 134]}}, "conductivity_over_relaxation_time_1e18_per_ohm_m_s": {"300 K": [0.053, 0.52, 4.7, 30], "600 K": [0.044, 0.44, 4.1, 29], "900 K": [0.037, 0.37, 3.6, 26]}, "conductivity_over_relaxation_time_by_axis_1e18_per_ohm_m_s": {"best conducting": {"300 K": [0.14, 1.3, 12, 84], "600 K": [0.12, 1.2, 11, 79], "900 K": [0.1, 0.99, 9.6, 71]}, "second": {"300 K": [0.014, 0.14, 1.1, 4.2], "600 K": [0.01, 0.1, 0.91, 4.2], "900 K": [0.0078, 0.077, 0.72, 4.2]}, "third": {"300 K": [0.0085, 0.083, 0.69, 2.3], "600 K": [0.0059, 0.058, 0.5, 2.6], "900 K": [0.0044, 0.044, 0.4, 2.8]}}, "fermi_level_below_the_valence_band_top_eV": {"300 K": [-0.08, -0.02, 0.07, 0.28], "600 K": [-0.23, -0.11, 0.03, 0.26], "900 K": [-0.4, -0.22, -0.03, 0.24]}, "conductivity_mass_in_electron_masses": {"300 K": [0.53, 0.54, 0.6, 0.94], "600 K": [0.64, 0.64, 0.68, 0.99], "900 K": [0.76, 0.76, 0.79, 1.1]}, "seebeck_mass_in_electron_masses": {"300 K": [0.99, 1.0, 1.1, 0.93], "600 K": [1.1, 1.1, 1.1, 1.0], "900 K": [1.1, 1.1, 1.1, 1.1]}, "highest_power_factor_over_relaxation_time_1e10_W_per_m_K2_s": {"300 K": 8.1, "600 K": 19, "900 K": 28}, "doping_at_that_power_factor_per_cm3": {"300 K": 1e+20, "600 K": 2e+20, "900 K": 3e+20}, "seebeck_coefficient_at_that_power_factor_microvolt_per_K": {"300 K": 128, "600 K": 156, "900 K": 166}, "gap_of_these_bands_eV": 2.29}, "ground_state": {"method": "r²SCAN+rVV10", "program": "dft", "energy_above_hull_meV_per_atom": 0, "magnetic_order": "none"}, "notes_on_the_results": {"notes": ["The bands are r²SCAN's, corrected by a fit to HSE06's own levels at 36 k-points. Near the edges the fit misses a point that is left out of it by about 1 meV, on average.", "The bands have a gap of 2.29 eV, against a gap of 1.79 eV in r²SCAN with spin–orbit coupling.", "Within 0.3 eV of their top, the valence bands have maxima at Γ (one valley) and at the zone-boundary point k = (0, 0, 0.5) (one valley, 0.27 eV lower). Here k is in the reciprocal axes of the conventional cell. Valleys with a barrier of under 15 meV between them count as one. Where two bands cross, the interpolation can make the crossing look like a valley.", "The sums count the calculated bands' states within 1.2 eV of the band edges, with BoltzTraP2's limit on the Fermi function's argument (fd._FD_XMAX) set to 60. For the second set, our script finds the mean squared velocity at each energy in bins of 0.005 meV, on up to eight randomly shifted k-meshes.", "BoltzTraP2 interpolated the bands from 611 k-points that symmetry leaves distinct, and misses further points near the edges by about 1 meV. The crystal's lattice planes lie up to 8.7 Å apart, so each k-point near a band edge was put on a line of 12 across the zone, at right angles to those planes. As a check, the sums were repeated with lines of half as many, and with a Fourier series that is smoother from one line to the next, each time with other random shifts. That changes the given tables of Seebeck coefficients and conductivities by 1% or less, with a coefficient's size taken as at least 86 μV/K and at most 500.", "The values without an axis are for grains of all orientations side by side. In so low a symmetry the axes are the conductivity's principal ones, which are found anew at each doping and temperature. It can conduct under 5% as well along the second and along the third as it does at best, so the coefficient there is of little use."]}, "run_times": {"this_property": ["r²SCAN single point (14 atoms, 24 k-points): 10 s on 4 vCPUs (AMD EPYC).", "r²SCAN single point (14 atoms, 96 k-points): 13 s on 16 vCPUs (AMD EPYC).", "r²SCAN single point with band energies (14 atoms, 24 k-points, bands at 75 k-points): 16 s on 16 vCPUs (AMD EPYC).", "r²SCAN single point with band energies (14 atoms, 24 k-points, bands at 5 k-points): 8 s on 4 vCPUs (AMD EPYC).", "r²SCAN+SOC single point with band energies, 8 runs (14 atoms, 24 k-points): from 14 s (bands at 5 k-points) to 69 s (bands at 64 k-points) on 16 vCPUs (AMD EPYC), summing to 5.6 min.", "Gaussian-process model of a hybrid's correction to the bands, 3 runs: 2 s each on 4 vCPUs (Intel Xeon), summing to 6 s.", "HSE06+SOC single point with band energies, 4 runs (14 atoms, 12 k-points, light settings): from 74 s (bands at 6 k-points) to 88 s (bands at 9 k-points) on 32 vCPUs (AMD EPYC), summing to 5.4 min.", "r²SCAN+SOC single point with band energies, 4 runs (14 atoms, 24 k-points): from 2.6 min to 2.9 min (both of those: bands at 79 k-points) on 16 vCPUs (Intel Xeon), summing to 11 min.", "BoltzTraP2, band interpolation and Boltzmann transport, 3 runs (14 atoms, 10 bands): from 32 s (611 irreducible k-points) to 53 s (449 irreducible k-points) on 4 vCPUs (AMD EPYC), summing to 2.3 min.", "BoltzTraP2, band interpolation and search for valleys (14 atoms, 10 bands, 302 irreducible k-points): 19 s on 4 vCPUs (AMD EPYC).", "Together these used 7.6 vCPU-hours."]}}